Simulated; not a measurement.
{"formula": "IrPS", "space_group": "P2_1/c", "property": "orbital make-up of the electronic states", "method": {"name": "r²SCAN, with Löwdin's projections of the states", "program": "our DFT code", "known_error": "In our tests on 61 crystals, our DFT code and VASP agreed within 0.05 eV on a centre and 1 point on a share nine times in ten, but another choice of orbitals often changes a share by 10 to 60% of itself, and typically moves a centre by 0.1 eV, or by 0.3 for an early metal's d and 0.7 for a metal's p."}, "notes": ["Our DFT code projects the states on free atoms' orbitals, made orthogonal by Löwdin's method, and our own script averages over energy, so counts and shares are approximate.", "A shell's centre is the mean energy of the middle 80% of its filled states, over all its element's atoms, and its marks are the means around their 10% and 90% points. Its count includes its share of the bonds, so a formally empty shell has one too.", "Energies are from the valence-band top, and states are counted down to −12 eV, or −17 for P 3p and S 3p. A shell may have gaps between its marks, so its centre is a mean and needn't be a level. Weight in a distant band can pull a mark far out, and the centre too.", "The shares of the highest filled and the lowest empty state are means over any states that are degenerate with them. Those within 0.3 eV can differ, since a flatter band nearby can outweigh that state.", "The rest of the states lies in shells that aren't named, such as most elements' outer s, or in no orbital, as between the atoms. Most metals' empty p shells aren't projected on, so their neighbours' counts and shares take in part of that weight.", "These states are calculated without spin–orbit coupling, which would split Ir 5d.", "The remaining notes are on the crystal's structure and ground state.", "The gap in r²SCAN is typically 20 to 30% too narrow, by our tests."], "structure": {"cell": {"a": 5.838, "b": 5.673, "c": 5.8, "beta": 102.1}, "sites": [["Ir", "4e", 0.2428, 0.008, 0.2483], ["P", "4e", 0.1451, 0.1157, 0.8534], ["S", "4e", 0.3433, 0.6146, 0.1606]], "relaxed_in": "r²SCAN", "starting_structure": "a calculated one from the Alexandria database"}, "values": {"filled_shells": {"Ir 5d": {"electrons_per_atom": 7.9, "centre_eV": -3.26, "lower_mark_eV": -6.6, "upper_mark_eV": -1.4}, "P 3p": {"electrons_per_atom": 3.3, "centre_eV": -4.55, "lower_mark_eV": -8.8, "upper_mark_eV": -1.4}, "S 3p": {"electrons_per_atom": 4.4, "centre_eV": -4.81, "lower_mark_eV": -8.1, "upper_mark_eV": -1.4}}, "shares_within_0.3_eV_of_the_valence_band_top_percent": {"S 3p": 39, "P 3p": 29, "Ir 5d": 25, "the rest": 7}, "shares_within_0.3_eV_of_the_conduction_band_bottom_percent": {"Ir 5d": 43, "P 3p": 20, "S 3p": 13, "the rest": 24}, "shares_of_the_highest_filled_state_percent": {"S 3p": 43, "P 3p": 30, "Ir 5d": 20, "the rest": 7}, "shares_of_the_lowest_empty_state_percent": {"Ir 5d": 37, "P 3p": 30, "S 3p": 15, "the rest": 18}}, "ground_state": {"method": "r²SCAN", "program": "our DFT code", "energy_above_hull_meV_per_atom": 41, "magnetic_order": "none"}, "notes_on_the_results": {"notes": ["The remaining notes are on the crystal's structure and ground state.", "The crystal lies 41 meV per atom above another structure of this formula, one built by analogy with a form of IrSbS, in space group Pca2_1."]}, "run_times": {"this_property": ["Our DFT code, r²SCAN single point with density of states (12 atoms, 5×5×5 k-mesh, 10×10×10 k-mesh for the density of states): 17 s on 16 vCPUs (AMD EPYC)."]}}